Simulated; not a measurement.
{"formula": "La2Mn3Sb3O14", "space_group": "C2/m", "property": "band gap", "method": {"name": "HSE06, without phonons or spin–orbit coupling, but for the values that name the coupling", "program": "dft", "known_error": "In our tests on 44 magnetic insulators of 3d metals, HSE06 missed the measured gap, mostly an edge of absorption, by 0.7 eV on average, and was usually too wide."}, "notes": ["The least direct gap is taken within one spin.", "HSE06's band edges were sought on its k-mesh, at points where the ground state's bands lie at or near their edges, and where its own levels pointed to a narrower gap. So a place that symmetry doesn't fix is usually taken from those bands, and is only rough.", "That is with the moments along c, and is only an estimate, since a magnet's band edges may be other states in the two methods.", "Coordinates of k are in the reciprocal axes of the conventional cell.", "The remaining notes are on the crystal's structure and ground state.", "r²SCAN+U can choose the wrong magnetic order, or give one to a crystal that really has none."], "caution": "The crystal's structure or ground state is in some doubt; see the notes after the results.", "structure": {"cell": {"a": 12.683, "b": 7.364, "c": 7.272, "beta": 124.67}, "sites": [["La", "2a", 0, 0, 0], ["La", "2c", 0, 0, 0.5], ["Mn", "2b", 0, 0.5, 0], ["Mn", "4f", 0.25, 0.25, 0.5], ["Sb", "2d", 0, 0.5, 0.5], ["Sb", "4e", 0.25, 0.25, 0], ["O", "4i", 0.1452, 0, 0.398], ["O", "4i", 0.1749, 0, 0.9169], ["O", "4i", 0.4321, 0, 0.6849], ["O", "8j", 0.1241, 0.3005, 0.6731], ["O", "8j", 0.1287, 0.2908, 0.076]], "relaxed_in": "r²SCAN+U (U = 1.7 eV on Mn)", "starting_structure": "a calculated one from the Materials Project"}, "values": {"band_gap_eV": 2.42, "gap_type": "indirect", "valence_top_at": "Γ", "conduction_bottom_at": "zone-boundary point k = (0, 0, 0.5)", "least_direct_gap_eV": 2.55, "least_direct_gap_at": "near k = (0.28, 0, −0.5)", "band_gap_with_spin_orbit_eV": 2.42, "sizes_of_the_largest_moments_within_atomic_spheres_μB": {"Mn": 4.26}}, "ground_state": {"method": "r²SCAN+U", "program": "dft", "energy_above_hull_meV_per_atom": 46, "band_gap_eV": 1.05, "band_gap_with_spin_orbit_eV": 1.04, "magnetic_order": "ferrimagnetic", "kind_of_order_is_decided_in_this_method": false}, "notes_on_the_results": {"notes": ["Both edges belong to the majority spin.", "Spin–orbit coupling doesn't change the gap in r²SCAN+U on this structure, and so is taken not to change HSE06's.", "The remaining notes are on the crystal's structure and ground state.", "The magnetic order is undecided, since the lowest states are too close to rank with confidence.", "The gap depends on the order: in r²SCAN+U and on the same k-points, another state, with opposed spins and no net moment, has a gap that is 0.16 eV wider."]}, "run_times": {"this_property": ["HSE06 single point with band energies (22 atoms, 3×3×3 k-mesh, bands at 10 k-points, spin-polarised): 65 s on 16 vCPUs (AMD EPYC)."]}}